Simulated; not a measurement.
{"material": "R-3c Ni₃C(11-23) on Cmcm CaAg(010)", "family": "joints between two conductors", "design": {"substrate": "CaAg", "film": "Ni3C", "fit": 1}, "method": "One abrupt interface between two stoichiometric slabs in vacuum, at 0 K, with the film strained to the substrate. Indices are on the axes of each space group's standard setting. Each crystal was relaxed beforehand in r²SCAN+rVV10 in VASP. The learned potential PET-MAD ranked its faces and endings, and with D3 chose the arrangement, and but for magnetic metals and some other magnets set the film's thinning and inner displacements and each slab's far face, which DFT holds as they are. r²SCAN+rVV10 in our DFT code (PAW, 480 eV, dipole correction) relaxed up to 6 Å on each side of the interface, and the same atoms of each slab alone, for up to three pairs of endings. The values are those of the pair with the highest work of separation less the cost of its two cuts, which is the potential's less what the bare slabs gain in DFT.", "check_against_measurements": {"summary": "The works were compared with published values for 30 pairs. The 6 pairs of solid elements, whose values rest on estimated surface energies, were 0.27 J/m² off (root mean square), but the 24 of a metal on a carbide, nitride or boride, mostly measured as liquid drops and then raised by 28% (the median by which the solid metals' calculated surface energies exceed their liquids' measured surface tensions), were 1.3 J/m² too high on average, and their differences hardly beat predicting none (1.15 against 1.26 J/m²). The work functions of 41 faces, nearly all of elements, were 0.31 eV off, and 0.11 eV too low on average. Works between other compounds, and the distance, are unchecked. About a fifth of the library was added after this comparison: most of its magnets, ordered alloys and semimetals, every crystal of over 24 atoms, and those with Pr, Nd or a noble gas.", "properties": {"work of separation": {"bar": "missed, with an error in a change of 1.18 J/m², against a bar of 0.45 and 1.44 for predicting no change", "least_change_taken_as_resolved": "1.45 J/m²"}, "contact potential": {"bar": "missed, with an error in a change of 0.41 eV, against a bar of 0.30 and 0.82 for predicting no change", "least_change_taken_as_resolved": "0.45 eV"}}}, "warnings": ["Nothing tests how far the two crystals would react in time, or whether this interface could be grown. Other faces, endings or oxygen contents can give very different values."], "substrate": {"formula": "CaAg", "space_group": "Cmcm", "lattice_lengths_A": [3.979, 11.276, 4.695], "face": "(010)", "cells_in_the_ending": 1, "outer_planes_before_relaxing": "Ca, Ag at 0.8 Å, Ag at 2.4 Å", "on_the_relaxed_bare_face": "each element's outermost atom lies at a depth of 0.0 Å for Ca and 0.8 Å for Ag", "bare_work_function_eV": 2.77}, "film": {"formula": "Ni3C", "space_group": "R-3c", "lattice_lengths_A": [4.548, 4.548, 12.779], "face": "(11-23)", "cells_in_the_ending": 1, "outer_planes_before_relaxing": "C, Ni₃C at 0.9 Å, Ni₃ at 1.2 Å, C at 2.0 Å", "on_the_relaxed_bare_face": "each element's outermost atom lies at a depth of 0.0 Å for C and 0.7 Å for Ni", "note": "The lattice lengths are the unstrained crystal's, and the bare levels the strained film's.", "bare_work_function_eV": 5.36}, "fit": "2 cells of Ni₃C(11-23) on 4 of CaAg(010), with [3-2-1-1] along [100], in 74.7 Å² and 144 atoms; the film is strained by +2.0% and −3.7% in the plane and +1.2% along its normal", "values": {"work_of_separation_J_per_m2": 2.5, "shortest_distance_across_A": 2.2, "contact_potential_eV": 2.59}, "standard_errors": {}, "definitions": {"work_of_separation_J_per_m2": "The energy to part the interface into two relaxed slabs, with the film still strained.", "shortest_distance_across_A": "The shortest distance between an atom of the substrate and one of the film.", "contact_potential_eV": "The film's work function less the substrate's, on the bare faces that join."}, "search": ["the learned potential PET-MAD, with D3's dispersion, relaxed 32 placings of 2 pairs of endings, and has a work of separation of 2.74 J/m² for this one", "CaAg ends, before relaxing and in one cell of its face, in Ca, Ag at 0.8 Å, Ag at 2.4 Å", "Ni₃C ends, before relaxing and in one cell of its face, in C, Ni₃C at 0.9 Å, Ni₃ at 1.2 Å, C at 2.0 Å"], "other_endings": ["in the same DFT with Ni₃C ending in Ni₃C, Ni₃ at 0.4 Å, C at 1.2 Å, Ni₃C at 2.1 Å, which ranks 0.08 J/m² behind: contact potential +2.39 eV and work of separation 2.41 J/m², with a bare work function of 5.16 eV for Ni₃C and Ni–Ca nearest across (its joined cell's furthest atom, of Ag, moved 0.64 Å)"], "bonding": "shortest distance across 2.20 Å (C–Ag, the film's atom first); contacts within 1.17 times their covalent radii and 0.7 Å of both atoms' shortest: C–Ag 2.7 per nm² at 2.20–2.22 Å, C–Ca 6.7 per nm² at 2.50–2.86 Å, Ni–Ca 16.1 per nm² at 2.59–3.26 Å, Ni–Ag 5.4 per nm² at 2.72–2.95 Å", "structure": {"cell_A": [[-7.959, 0.0, 0.0], [-3.979, -9.391, 0.0], [0.0, 0.0, 40.32]], "symbols": "Ca Ag Ag Ca Ca Ag Ag Ca Ca Ag Ag Ca Ca Ag Ag Ca Ca Ag Ag Ca Ca Ag Ag Ca Ca Ag Ag Ca Ca Ag Ag Ca Ca Ag Ag Ca Ca Ag Ag Ca Ca Ag Ag Ca Ca Ag Ag Ca Ni Ni Ni C Ni Ni Ni C Ni Ni Ni C Ni Ni Ni C Ni Ni Ni C Ni Ni Ni C Ni Ni Ni C Ni Ni Ni C Ni Ni Ni C Ni Ni Ni C Ni Ni Ni C Ni Ni Ni C Ni Ni Ni C Ni Ni Ni C Ni Ni Ni C Ni Ni Ni C Ni Ni Ni C Ni Ni Ni C Ni Ni Ni C Ni Ni Ni C Ni Ni Ni C Ni Ni Ni C Ni Ni Ni C Ni Ni Ni C", "substrate_atoms": 48, "positions_from_the_learned_potential_A": [[-3.98, -3.52, 6.81], [-5.97, -1.17, 7.59], [-5.97, -3.52, 9.2], [-3.98, -1.17, 9.97], [-5.97, -3.52, 12.37], [-3.98, -1.17, 13.15], [-7.96, -3.52, 14.8], [-5.97, -1.17, 15.57], [-3.92, -3.52, 18.02], [-5.96, -1.18, 18.7], [-5.71, -3.5, 20.5], [-8.07, -1.41, 21.01], [-7.96, -3.52, 6.81], [-1.99, -1.17, 7.59], [-1.99, -3.52, 9.2], [-7.96, -1.17, 9.97], [-1.99, -3.52, 12.37], [-7.96, -1.17, 13.15], [-3.98, -3.52, 14.8], [-1.99, -1.17, 15.57], [-7.95, -3.56, 18.01], [-2.02, -1.21, 18.66], [-2.3, -3.61, 21.03], [-3.97, -0.96, 21.07], [-3.98, -8.22, 6.81], [-5.97, -5.87, 7.59], [-5.97, -8.22, 9.2], [-3.98, -5.87, 9.97], [-5.97, -8.22, 12.37], [-3.98, -5.87, 13.15], [-7.96, -8.22, 14.8], [-5.97, -5.87, 15.57], [-3.97, -8.24, 17.94], [-5.9, -5.83, 18.72], [-5.9, -8.27, 20.32], [-7.91, -5.7, 21.12], [-7.96, -8.22, 6.81], [-9.95, -5.87, 7.59], [-9.95, -8.22, 9.2], [-7.96, -5.87, 9.97], [-9.95, -8.22, 12.37], [-7.96, -5.87, 13.15], [-3.98, -8.22, 14.8], [-9.95, -5.87, 15.57], [-7.99, -8.14, 17.97], [-10.01, -5.84, 18.8], [-10.02, -8.23, 20.43], [-4.07, -6.09, 21.22], [-8.0, -2.82, 33.51], [-2.28, -1.2, 33.49], [-8.07, -9.01, 33.41], [-7.85, -4.68, 33.49], [-3.78, -3.34, 33.23], [-9.69, -4.83, 33.22], [-5.72, -1.78, 33.22], [-2.8, -6.18, 32.51], [-3.81, -1.3, 31.59], [-7.83, -4.44, 31.56], [-1.76, -2.85, 31.57], [-3.59, -3.14, 31.46], [-9.35, -6.52, 31.25], [-5.44, -3.37, 31.23], [-3.4, -4.97, 31.2], [-4.44, -0.03, 30.4], [-9.42, -4.48, 29.6], [-3.5, -2.93, 29.58], [-5.42, -1.37, 29.53], [-9.24, -6.33, 29.41], [-5.02, -5.03, 29.23], [-3.11, -6.58, 29.25], [-7.07, -3.47, 29.19], [-2.1, -3.22, 28.4], [-5.1, -2.99, 27.59], [-9.13, -6.1, 27.56], [-3.08, -4.56, 27.54], [-4.92, -4.83, 27.38], [-8.68, -3.52, 27.18], [-4.75, -0.4, 27.25], [-2.74, -1.97, 27.19], [-5.74, -1.75, 26.39], [-2.75, -6.18, 25.59], [-4.81, -4.59, 25.54], [-6.74, -3.07, 25.5], [-8.57, -3.32, 25.3], [-4.34, -2.06, 25.21], [-2.43, -3.59, 25.21], [-8.35, -5.16, 25.17], [-3.4, -4.93, 24.35], [-4.51, -0.03, 23.61], [-8.49, -3.29, 23.36], [-2.41, -1.62, 23.44], [-4.26, -1.86, 23.36], [-9.98, -5.32, 23.24], [-6.09, -2.17, 23.18], [-4.05, -3.68, 23.13], [-8.98, -8.14, 22.37], [-9.99, -7.52, 33.51], [-4.27, -5.89, 33.49], [-6.08, -4.31, 33.41], [-9.84, -9.38, 33.49], [-5.77, -8.03, 33.23], [-7.71, -0.13, 33.22], [-7.71, -6.47, 33.22], [-0.81, -1.48, 32.51], [-5.8, -5.99, 31.59], [-9.82, -9.13, 31.56], [-3.75, -7.55, 31.57], [-5.58, -7.84, 31.46], [-7.36, -1.83, 31.25], [-7.43, -8.07, 31.23], [-1.41, -0.27, 31.2], [-6.43, -4.72, 30.4], [-11.41, -9.18, 29.6], [-5.49, -7.62, 29.58], [-7.41, -6.07, 29.53], [-7.25, -1.63, 29.41], [-3.03, -0.34, 29.23], [-1.12, -1.89, 29.25], [-9.06, -8.16, 29.19], [-4.09, -7.92, 28.4], [-7.08, -7.68, 27.59], [-7.16, -1.44, 27.55], [-5.08, -9.27, 27.54], [-2.93, -0.13, 27.37], [-10.67, -8.24, 27.22], [-6.75, -5.07, 27.23], [-4.74, -6.67, 27.18], [-7.73, -6.42, 26.38], [-0.83, -1.5, 25.55], [-6.81, -9.32, 25.51], [-8.75, -7.8, 25.63], [-10.58, -8.01, 25.34], [-6.36, -6.76, 25.2], [-4.45, -8.32, 25.26], [-6.35, -0.47, 25.22], [-1.46, -0.25, 24.28], [-6.39, -4.72, 23.48], [-10.45, -7.89, 23.43], [-4.45, -6.36, 23.77], [-6.25, -6.55, 23.27], [-7.87, -0.5, 23.4], [-8.07, -6.97, 23.42], [-6.02, -8.38, 23.03], [-7.04, -3.48, 22.29]], "relaxed_positions_A": [[-3.98, -3.52, 6.81], [-5.97, -1.17, 7.59], [-5.97, -3.52, 9.2], [-3.98, -1.17, 9.97], [-5.97, -3.52, 12.37], [-3.98, -1.17, 13.15], [-7.96, -3.52, 14.8], [-5.97, -1.17, 15.57], [-3.92, -3.52, 18.04], [-5.96, -1.19, 18.7], [-5.71, -3.51, 20.54], [-8.05, -1.43, 21.0], [-7.96, -3.52, 6.81], [-1.99, -1.17, 7.59], [-1.99, -3.52, 9.2], [-7.96, -1.17, 9.97], [-1.99, -3.52, 12.37], [-7.96, -1.17, 13.15], [-3.98, -3.52, 14.8], [-1.99, -1.17, 15.57], [-7.94, -3.57, 18.03], [-2.02, -1.21, 18.67], [-2.31, -3.63, 21.06], [-3.98, -0.97, 21.04], [-3.98, -8.22, 6.81], [-5.97, -5.87, 7.59], [-5.97, -8.22, 9.2], [-3.98, -5.87, 9.97], [-5.97, -8.22, 12.37], [-3.98, -5.87, 13.15], [-7.96, -8.22, 14.8], [-5.97, -5.87, 15.57], [-3.98, -8.25, 17.94], [-5.9, -5.85, 18.72], [-5.93, -8.28, 20.31], [-7.92, -5.74, 21.1], [-7.96, -8.22, 6.81], [-9.95, -5.87, 7.59], [-9.95, -8.22, 9.2], [-7.96, -5.87, 9.97], [-9.95, -8.22, 12.37], [-7.96, -5.87, 13.15], [-3.98, -8.22, 14.8], [-9.95, -5.87, 15.57], [-7.99, -8.14, 17.97], [-10.04, -5.84, 18.8], [-9.99, -8.23, 20.41], [-4.08, -6.13, 21.22], [-8.0, -2.79, 33.54], [-2.28, -1.17, 33.52], [-8.06, -8.98, 33.44], [-7.85, -4.65, 33.52], [-3.78, -3.31, 33.26], [-9.69, -4.8, 33.25], [-5.71, -1.75, 33.25], [-2.79, -6.15, 32.54], [-3.8, -1.27, 31.62], [-7.82, -4.41, 31.59], [-1.75, -2.82, 31.6], [-3.58, -3.11, 31.48], [-9.34, -6.49, 31.28], [-5.43, -3.34, 31.26], [-3.39, -4.94, 31.23], [-4.44, 0.0, 30.43], [-9.42, -4.45, 29.63], [-3.49, -2.89, 29.61], [-5.41, -1.34, 29.56], [-9.23, -6.3, 29.44], [-5.02, -5.0, 29.26], [-3.1, -6.55, 29.28], [-7.06, -3.44, 29.21], [-2.1, -3.19, 28.43], [-5.1, -2.98, 27.62], [-9.13, -6.09, 27.58], [-3.08, -4.54, 27.57], [-4.91, -4.81, 27.41], [-8.67, -3.52, 27.21], [-4.75, -0.39, 27.26], [-2.73, -1.95, 27.2], [-5.74, -1.74, 26.41], [-2.76, -6.18, 25.62], [-4.81, -4.59, 25.56], [-6.75, -3.05, 25.5], [-8.57, -3.33, 25.32], [-4.35, -2.06, 25.22], [-2.43, -3.59, 25.24], [-8.35, -5.17, 25.19], [-3.41, -4.93, 24.37], [-4.52, -0.04, 23.6], [-8.5, -3.28, 23.39], [-2.42, -1.61, 23.48], [-4.27, -1.86, 23.37], [-9.98, -5.33, 23.27], [-6.1, -2.2, 23.19], [-4.05, -3.67, 23.15], [-8.99, -8.13, 22.37], [-9.99, -7.49, 33.54], [-4.27, -5.86, 33.52], [-6.07, -4.28, 33.44], [-9.84, -9.35, 33.52], [-5.77, -8.0, 33.26], [-7.7, -0.1, 33.25], [-7.7, -6.44, 33.25], [-0.8, -1.45, 32.54], [-5.79, -5.96, 31.62], [-9.81, -9.1, 31.59], [-3.74, -7.52, 31.6], [-5.57, -7.81, 31.48], [-7.35, -1.8, 31.28], [-7.42, -8.04, 31.26], [-1.4, -0.24, 31.23], [-6.43, -4.69, 30.43], [-11.4, -9.15, 29.63], [-5.48, -7.59, 29.61], [-7.4, -6.04, 29.56], [-7.24, -1.6, 29.44], [-3.03, -0.31, 29.26], [-1.11, -1.86, 29.28], [-9.05, -8.13, 29.21], [-4.09, -7.89, 28.43], [-7.08, -7.67, 27.61], [-7.15, -1.42, 27.57], [-5.08, -9.24, 27.57], [-2.92, -0.11, 27.39], [-10.67, -8.22, 27.24], [-6.75, -5.06, 27.26], [-4.72, -6.64, 27.2], [-7.73, -6.41, 26.41], [-0.82, -1.5, 25.58], [-6.82, -9.32, 25.52], [-8.75, -7.78, 25.63], [-10.57, -8.02, 25.37], [-6.37, -6.76, 25.22], [-4.45, -8.32, 25.29], [-6.34, -0.47, 25.23], [-1.44, -0.25, 24.31], [-6.4, -4.74, 23.49], [-10.45, -7.88, 23.45], [-4.46, -6.35, 23.78], [-6.24, -6.57, 23.26], [-7.87, -0.5, 23.41], [-8.07, -6.97, 23.42], [-6.02, -8.38, 23.08], [-7.06, -3.5, 22.3]], "largest_force_eV_per_A": 0.018}, "run_times": ["structure search with the learned potential PET-MAD and D3 (144 atoms): 281 s on 16 vCPUs (AMD EPYC).", "r²SCAN+rVV10 relaxation of a slab in our DFT code, 4 runs (96 to 144 atoms): 99 to 353 s each on 16 vCPUs (AMD EPYC, Intel Xeon).", "r²SCAN+rVV10 single point of a slab in our DFT code, 4 runs (96 to 144 atoms): 98 to 512 s each on 16 vCPUs (AMD EPYC, Intel Xeon).", "r²SCAN+rVV10 relaxation of a slab in our DFT code (48 atoms): 59 s on 16 vCPUs (AMD EPYC).", "r²SCAN+rVV10 single point of a slab in our DFT code (48 atoms): 138 s on 16 vCPUs (AMD EPYC)."]}